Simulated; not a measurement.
{"formula": "CoNi12Ga3", "space_group": "P4/mmm", "property": "Bader charges", "method": {"name": "r²SCAN, with Bader's analysis of the density", "program": "our DFT code", "known_error": "In our tests on over 100 crystals, our DFT code's and VASP's mean charges of an element differed by 0.01 e in the median, and by about 0.3 e at most, in perchlorates, where our DFT code's match a calculation with all the electrons."}, "notes": ["Sites are numbered by element in the order of the structure's list, and are given only where an element's atoms differ by 0.05 e or more.", "A Bader charge is not an oxidation state: in a salt it's usually smaller, and in an alloy it also counts how the atoms share the space.", "Our own script averages the atoms' charges, and gives any maximum of the density on a bond between two like atoms of a non-metal or metalloid to those atoms.", "Electrons between the atoms, as in an electride, count as an atom's unless the density has a maximum there.", "The remaining notes are on the crystal's structure and ground state.", "r²SCAN puts the magnetic metals Cr, Fe and Co too low in energy beside many of their compounds, so one that has been made can seem unstable, most of all where that element is among its competing phases.", "r²SCAN can give a metal moments that are too large, or that the real one lacks, and can choose the wrong order."], "structure": {"cell": {"a": 3.523, "c": 14.133}, "sites": [["Co", "1a", 0, 0, 0], ["Ni", "1c", 0.5, 0.5, 0], ["Ni", "1d", 0.5, 0.5, 0.5], ["Ni", "2h", 0.5, 0.5, 0.248], ["Ni", "4i", 0, 0.5, 0.1214], ["Ni", "4i", 0, 0.5, 0.374], ["Ga", "1b", 0, 0, 0.5], ["Ga", "2g", 0, 0, 0.2492]], "relaxed_in": "r²SCAN", "starting_structure": "a calculated one from the Alexandria database"}, "values": {"mean_charges_e": {"Co": 0.25, "Ni": -0.13, "Ga": 0.45}, "charges_of_unlike_sites_e": {"Ni1": -0.06, "Ni2": -0.16, "Ni3": -0.16, "Ni4": -0.11, "Ni5": -0.15}, "mean_basin_volumes_Å3": {"Co": 10.3, "Ni": 11.0, "Ga": 10.9}}, "ground_state": {"method": "r²SCAN", "program": "our DFT code", "energy_above_hull_meV_per_atom": 3, "magnetic_order": "ferromagnetic"}, "run_times": {"this_property": ["Our DFT code, r²SCAN single point with Bader charges (16 atoms, 1,176 k-points, spin-polarised): 3.0 min on 16 vCPUs (Intel Xeon)."]}}